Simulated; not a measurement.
{"formula": "Y4TiRh5", "space_group": "P4/mmm", "property": "electric field gradients and quadrupole couplings", "method": {"name": "r²SCAN", "program": "dft", "known_error": "In our tests on 74 crystals, 83 quadrupole couplings of various elements lay typically 10% from the measured ones, and within 25% four times in five, though small ones can be far off."}, "notes": ["The gradients are for atoms at rest. Vzz is the tensor's principal value of largest size. A coupling is the size of eQVzz/h, for the isotope's tabulated quadrupole moment Q (Stone, IAEA, INDC(NDS)-0833, 2021). A site's number counts its element's sites in the structure's order."], "values": {"sites": {"Y1": {"Vzz_1e21_V_per_m2": -4.48, "asymmetry": 0.0}, "Y2": {"Vzz_1e21_V_per_m2": -5.02, "asymmetry": 0.0}, "Ti": {"Vzz_1e21_V_per_m2": 0.9, "asymmetry": 0.0, "Vzz_axis": "along c", "isotope": "49Ti", "quadrupole_coupling_size_MHz": 5.37, "highest_NQR_line_MHz": 1.15}, "Rh1": {"Vzz_1e21_V_per_m2": 5.23, "asymmetry": 0.0}, "Rh2": {"Vzz_1e21_V_per_m2": -3.91, "asymmetry": 0.0}, "Rh3": {"Vzz_1e21_V_per_m2": 5.13, "asymmetry": 0.0}}}, "structure": {"cell": {"a": 3.29, "c": 17.423}, "sites": [["Y", "2g", 0, 0, 0.1925], ["Y", "2g", 0, 0, 0.3974], ["Ti", "1a", 0, 0, 0], ["Rh", "1d", 0.5, 0.5, 0.5], ["Rh", "2h", 0.5, 0.5, 0.0809], ["Rh", "2h", 0.5, 0.5, 0.2932]], "relaxed_in": "r²SCAN", "starting_structure": "a guess, made by putting other elements into a known structure and scaling its cell"}, "ground_state": {"method": "r²SCAN", "program": "dft", "energy_above_hull_meV_per_atom": 44, "magnetic_order": "none"}, "notes_on_the_results": {"notes": ["At Y1, Y2, Rh1, Rh2 and Rh3, a coarser mesh of k-points may change the gradient by up to a quarter, or by 0.04 × 10²¹ V/m² where it is small."]}, "run_times": {"this_property": ["r²SCAN single point with electric field gradients, 2 runs (10 atoms): 11 s (1,024 k-points) and 15 s (2,166 k-points) on 16 vCPUs (AMD EPYC)."]}}